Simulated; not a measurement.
{"formula": "Sr2MnUO6", "space_group": "P2_1/c", "property": "electric field gradients and quadrupole couplings", "method": {"name": "r²SCAN+U (U = 1.7 eV on Mn and 1 eV on uranium)", "program": "dft", "known_error": "In our tests on 74 crystals, none a known magnet or with a U, 83 quadrupole couplings lay typically 10% from the measured ones, but small ones can be far off, and in four salts with nearly degenerate d orbitals Fe's Mössbauer splittings were mostly 1.6 to 3 times too large."}, "notes": ["The gradients are for atoms at rest. Vzz is the tensor's principal value of largest size. A coupling is the size of eQVzz/h, for the isotope's tabulated quadrupole moment Q (Stone, IAEA, INDC(NDS)-0833, 2021). A site's number counts its element's sites in the structure's order.", "Spin–orbit coupling is left out, which can move the gradients at and beside U. In our tests it moved some heavy elements' by next to nothing, and Bi's in Bi₂Se₃ by over half.", "The gradients are those of the magnetic state, whose order, uneven filling of the orbitals or slight distortion can give a site a gradient or an asymmetry that the structure's symmetry forbids. Where it makes a site's atoms differ, the largest is given. An NQR line leaves out the hyperfine field of that order, which would split it.", "The remaining notes are on the crystal's structure and ground state.", "In our tests on oxides of divalent Mn or Ni, the gap in r²SCAN with a U was mostly too narrow, by up to 1.8 eV.", "r²SCAN+U can choose the wrong magnetic order, or give one to a crystal that really has none."], "caution": "The crystal's structure or ground state is in some doubt; see the notes after the results.", "structure": {"cell": {"a": 5.836, "b": 5.918, "c": 10.095, "beta": 125.06}, "sites": [["Sr", "4e", 0.239, 0.0408, 0.7485], ["Mn", "2a", 0, 0, 0], ["U", "2d", 0.5, 0, 0.5], ["O", "4e", 0.1719, 0.2031, 0.4578], ["O", "4e", 0.2507, 0.7158, 0.4531], ["O", "4e", 0.3401, 0.0266, 0.2552]], "relaxed_in": "r²SCAN+U (U = 1.7 eV on Mn and 1 eV on uranium)", "starting_structure": "a calculated one from the Materials Project"}, "values": {"sites": {"Sr": {"Vzz_1e21_V_per_m2": -4.69, "asymmetry": 0.33, "isotope": "87Sr", "quadrupole_coupling_size_MHz": 34.6, "highest_NQR_line_MHz": 5.71}, "Mn": {"Vzz_1e21_V_per_m2": -0.51, "asymmetry": 0.76, "Vzz_axis": "at 27° to its shortest bond (to O)", "isotope": "55Mn", "quadrupole_coupling_size_MHz": 4.08, "highest_NQR_line_MHz": 1.12}, "U": {"Vzz_1e21_V_per_m2": null}, "O1": {"Vzz_1e21_V_per_m2": 1.85, "asymmetry": 0.69, "isotope": "17O", "quadrupole_coupling_size_MHz": 1.14, "highest_NQR_line_MHz": 0.318}, "O2": {"Vzz_1e21_V_per_m2": 1.91, "asymmetry": 0.64, "isotope": "17O", "quadrupole_coupling_size_MHz": 1.18, "highest_NQR_line_MHz": 0.331}, "O3": {"Vzz_1e21_V_per_m2": 2.03, "asymmetry": 0.2, "isotope": "17O", "quadrupole_coupling_size_MHz": 1.26, "highest_NQR_line_MHz": 0.375}}}, "ground_state": {"method": "r²SCAN+U", "program": "dft", "energy_above_hull_meV_per_atom": 14, "magnetic_order": "ferromagnetic", "kind_of_order_is_decided_in_this_method": false}, "notes_on_the_results": {"notes": ["In 10²¹ V/m², Vzz comes out as +7.03 (asymmetry 0.55) at U. That isn't given as a value, since the f shell may be partly filled, and this calculation can't be relied on for which of its orbitals are filled.", "By Löwdin's projections, Mn's d orbitals hold 5.19 electrons, and dxy + dx²−y² − (dxz + dyz)/2 − dz² is 0.00, with z along the axis of Vzz. These counts move charge from anions to cations, so they compare only between sites with like neighbours, and to about 0.03 electron. A positive imbalance makes Vzz more positive, but uneven p orbitals, which aren't counted, often outweigh it.", "The remaining notes are on the crystal's structure and ground state.", "The magnetic order is undecided, since the lowest states are too close to rank with confidence."]}, "run_times": {"this_property": ["r²SCAN+U single point with electric field gradients (20 atoms, 160 k-points, spin-polarised): 34 s on 16 vCPUs (AMD EPYC).", "r²SCAN+U single point (20 atoms, 160 k-points, spin-polarised): 43 s on 16 vCPUs (AMD EPYC).", "Together these used 21 vCPU-minutes."]}}